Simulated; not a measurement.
{"formula": "BaZn2Si2O7", "space_group": "Cmcm", "property": "point defect", "of": {"defect": "Zn on Ba's site"}, "method": {"name": "r²SCAN supercell at one k-point, searched from several starting structures in PBEsol, corrected for its size, and set against HSE06's band edges", "program": "VASP 6.6.1, with our DFT code for the band edges and the permittivity, and pydefect 0.10.1 for the correction", "known_error": "This sort of defect wasn't checked systematically, but donors' levels deeper than 0.1 eV were 0.4 eV from measured ones on average, and anion vacancies' 0.6 eV, and localised holes were up to 0.8 eV too deep; formation energies were 0.5 eV off for Schottky and Frenkel pairs, nearly all in halides, and a like calculation of neutral oxygen vacancies was 0.8 eV off."}, "notes": ["Charges from +2 to −2 were calculated, in a supercell of 72 atoms whose images lie 10.1 Å apart. There, at one mean-value k-point, away from Γ, VASP relaxed 17 defect structures with PBEsol, and then, with r²SCAN, the best at each charge that the defect held. A relaxation stops, often at its first step in the second functional, once it is predicted to gain under 4 meV more in the first or 8 meV in the second, and that gain is counted. One that runs out of steps may have up to 50 meV left. The size correction (after Kumagai and Oba) uses a static permittivity of 8.1 to 10.4 by axis.", "O₂ is taken as no richer than at 1000 K and 1 bar, and all else is at 0 K.", "The remaining notes are on the crystal's structure and ground state.", "The gap in r²SCAN is typically 20 to 30% too narrow, by our tests."], "caution": "Some of these results are doubtful; see the notes after them.", "structure": {"cell": {"a": 12.96, "b": 7.838, "c": 6.625}, "sites": [["Ba", "4c", 0, 0.2335, 0.25], ["Zn", "8e", 0.2747, 0, 0], ["Si", "8g", 0.1187, 0.7962, 0.25], ["O", "4c", 0, 0.881, 0.25], ["O", "8g", 0.1929, 0.9663, 0.25], ["O", "16h", 0.1317, 0.3104, 0.5445]], "relaxed_in": "r²SCAN", "starting_structure": "a calculated one from the Materials Project"}, "values": {"host_band_gap_eV": 5.27, "stable_charges": [1, 0, -1, -2], "transition_levels": [{"charges": "+1/0", "above_valence_band_eV": 1.04, "below_conduction_band_eV": 4.23, "kind": "hole localised at the defect"}, {"charges": "0/-1", "above_valence_band_eV": 4.62, "below_conduction_band_eV": 0.64}, {"charges": "-1/-2", "above_valence_band_eV": 4.74, "below_conduction_band_eV": 0.53}], "formation_energy_with_fermi_level_at_valence_band_top_eV": {"+1": 0.64, "0": 1.68, "-1": 6.3, "-2": 11.05}, "formation_energy_with_fermi_level_in_mid_gap_eV": 1.68, "growth_for_these_energies": {"favours_the_defect": "most", "chemical_potentials_from_elements_at_0_K_eV": {"Zn": 0.0, "Ba": -3.88}, "in_equilibrium_with": ["solid Zn₂SiO₄ from the Materials Project", "solid BaZnSi₃O₈ (structure by analogy)"]}, "opposite_growth": {"chemical_potentials_from_elements_at_0_K_eV": {"Zn": 0.0, "Ba": -3.81}, "in_equilibrium_with": ["solid Ba₂ZnSi₂O₇ from the Materials Project"], "adds_to_formation_energy_eV": 0.07}, "unpaired_electrons": {"+1": 1, "0": 0, "-1": 1, "-2": 0}, "capture_of_a_carrier": {"charge_before": 1, "captures": "electron", "zero_phonon_line_eV": 4.23, "relaxation_energy_eV": 1.32, "mean_phonon_energy_meV": 69, "huang_rhys_factor": 19.0, "classical_barrier_to_nonradiative_capture_eV": 1.61, "emission_peak_if_radiative_eV": 2.91, "emission_width_at_300_K_eV": 0.76}}, "ground_state": {"method": "r²SCAN", "program": "our DFT code", "energy_above_hull_meV_per_atom": 0, "magnetic_order": "none"}, "notes_on_the_results": {"notes": ["Aligned by the mean electrostatic potential, HSE06's valence-band top lies 0.90 eV below r²SCAN's, and its conduction-band bottom 0.37 eV above r²SCAN's, whose gap is 4.00 eV with the supercell's settings. Unless it is said below, a deep level stays put while those edges move, so its depth changes by that edge's shift.", "At the level (+1/0) the hole is localised on a single O (one with 1 Si and 1 Zn neighbours). Its energy is taken from the orbital that it empties, in the distorted cell with that orbital filled, since r²SCAN would spread it out, and moves with the valence-band top from r²SCAN to HSE06.", "At a charge of 0, it has 3 O at 1.88 to 2.01 Å, where Ba had 5 O at 2.66 to 2.76 Å (of which 3 O are now 3.03 to 3.97 Å away), and lies 1.6 Å off the site. At a charge of −1, with one unpaired electron and 63% of the atoms' spin on one Zn, it has 2 O at 2.09 Å, where Ba had 5 O at 2.66 to 2.76 Å (of which 3 O are now 3.09 to 3.57 Å away), and lies 1.0 Å off the site. At a charge of −2, it has 4 O at 2.71 to 2.80 Å, where Ba had 5 O at 2.66 to 2.76 Å (of which 1 O is now 4.05 Å away), and lies 1.3 Å off the site. At a charge of +1 the defect has the localised hole. 68% of its orbital is on one O, with 22% on another O nearby. The first O's bond to Si, of 1.58 Å, lengthens by 0.06 Å, and its bond to Zn, of 1.89 Å, lengthens by 0.10 Å. The O moves 0.18 Å relative to those neighbours.", "At a charge of +1 the defect can capture an electron from the conduction-band bottom, which frees 4.23 eV. The atoms then move, by 3.6 amu^½ Å in mass-weighted distance, and give 1.32 eV to phonons, so the emission peaks at 2.91 eV. Of that relaxation, 0.42 eV is the correction for the cell's size, mostly for the ions' polarisation beyond it. The motion and its forces are only those within the cell. By the forces that set off that motion, the phonons' mean energy is 69 meV, and so the Huang–Rhys factor is 19. That makes the band 0.71 eV wide at half its height in the cold, and 0.76 eV at 300 K. The two states' parabolas cross 1.6 eV up, which is the classical barrier to capture without light. Any error in HSE06's gap passes into these energies. Stiff modes rule the phonons' mean energy, so the Huang–Rhys factor is a lower bound. In our tests in GaN, this method's emission peaks were 0.15 to 0.9 eV too low.", "By this method a hole also traps itself in the perfect crystal, by 0.54 eV, so no more than the rest of its depth binds it to the defect.", "With the Fermi level at the valence-band top, the formation energy is 2.74 eV at a charge of +2. By these runs that charge is never stable, and in a larger cell the defect may not keep it.", "The charge −1 is stable by only 0.06 eV, which is within this method's error, so it may not be stable at all. An electron that might trap itself beside it wasn't sought. Places off the site weren't searched at a charge of 0, and so small an ion may lie lower at one. Only the nearest neighbours are listed, so longer bonds may be left out. HSE06 often makes so wide a gap too narrow, by a few tenths of an eV or, in the widest, by over 2 eV, so levels may lie further from one edge or both than is given, and one just inside the true gap may be missed. The edges' error also passes into the formation energies of charged states, and of those with a shallow or localised carrier.", "The remaining notes are on the crystal's structure and ground state.", "The crystal's relaxation began in space group Cmc2_1 with 24 atoms in the primitive cell, and ended within 0.03 Å of the higher symmetry of space group Cmcm."]}, "run_times": {"this_property": ["Our DFT code, r²SCAN single point (24 atoms, 36 k-points): 12 s on 4 vCPUs (AMD EPYC).", "Our DFT code, HSE06 single point with band energies (24 atoms, 3×3×3 k-mesh, bands at 1 k-point): 62 s on 16 vCPUs (AMD EPYC).", "Our DFT code, r²SCAN single point with band energies (24 atoms, 64 k-points, bands at 4 k-points): 19 s on 4 vCPUs (AMD EPYC).", "Our DFT code, r²SCAN DFPT Γ-point phonons, permittivity and Born charges with their ground state (24 atoms, 36 k-points, further k-points of its own for the field's response): 44 s on 16 vCPUs (AMD EPYC).", "pydefect, finite-size charge corrections, 24 runs: 2 to 4 s each on 4 vCPUs (AMD EPYC), summing to 71 s.", "Its runs, timed or not, include those on the perfect crystal, and any on an element, but not those behind its hull of competing phases."]}}